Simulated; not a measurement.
{"material": "amorphous Si₅₄Ba₂₃Zr₂₃ oxynitride with 40% N", "family": "silicate glasses and oxynitrides", "design": {"base": "Si", "second": "Zr", "second_percent": 23, "third": "Ba", "third_percent": 23, "fourth": null, "fourth_percent": 0, "nitrogen": 40}, "nominal_atomic_percent": {"Ba": 9.29, "N": 23.84, "O": 35.76, "Si": 21.82, "Zr": 9.29}, "method": "One cell of this glass, which learned potentials quenched from the melt and DFT then relaxed. One cell's values scatter about the glass's. Springs kept the hot anions from pairing. So fast a quench leaves more disorder than a real glass has, and the composition may really crystallise or unmix. VASP then calculated the cells in r²SCAN+rVV10 at one k-point, without spin. A cell counts as relaxed if no force is over 0.15 eV/Å. A learned potential proposes how the ions follow a strain or a field, and directions in which it slides are pinned. That can leave one cell's modulus a fifth too high. The moduli are Voigt's averages, an upper bound. Neighbours are counted within 1.32 times the cation's usual distance to its three nearest anions, and their means are over the cations. The mean bond length averages each kind of bond's median. The formation energy is from the elements' crystals and molecules, whose runs had their own cutoff and k-meshes, with no correction. The electrons' responses are plain r²SCAN's. The spectrum is of independent electrons on a finer mesh, with the empty bands raised by HSE06's shift. Tauc's line is fitted where α is 30,000 to 200,000 per cm, and no gap is given where it ends well below the cells' lowest transitions. The index is at 633 nm, from ε∞ in a finite field, with that spectrum's dispersion.", "check_against_measurements": {"summary": "Against measurements on dense films and bulk glasses of oxides and oxynitrides, this method's mean error, and its root-mean-square error in a change, were: density 1% low and 5% (45 cases); Young's modulus 18% low and 21% (29 cases); index 1% high and 3% (34 cases); dielectric constant κ 3% low and 37% (76 cases); Tauc gap 13% low and 23% (31 cases, and 1 with no value). Over amorphous materials of all sorts, they were 1% high and 2% for 50 bond lengths, and 1% high and 13% for 53 coordination numbers. No formation energy or thermal conductivity was compared.", "properties": {"density": {"bar": "met", "least_change_taken_as_resolved": "12%"}, "Young's modulus": {"bar": "missed, with an error in a change of 21% (23% among films), against a bar of 11% and 64% for predicting no change", "least_change_taken_as_resolved": "26%"}, "refractive index": {"bar": "missed, with an error in a change of 4.1% among films, against a bar of 3.5% and 19% for predicting no change", "least_change_taken_as_resolved": "7%"}, "dielectric constant κ": {"bar": "missed, with an error in a change of 37% (45% among films), against a bar of 15% and 90% for predicting no change", "least_change_taken_as_resolved": "45%"}, "Tauc gap": {"bar": "missed, with an error in a change of 23%, against a bar of 9% and 39% for predicting no change", "least_change_taken_as_resolved": "26%"}, "mean bond length": {"bar": "missed, with an error in a change of 2.7% among films, against a bar of 2% and 22% for predicting no change", "least_change_taken_as_resolved": "4%"}, "mean coordination number": {"bar": "missed, with an error in a change of 13% (15% among films), against a bar of 10% and 69% for predicting no change", "least_change_taken_as_resolved": "17%"}}}, "atoms_in_the_cell": {"Ba": 9, "N": 24, "O": 35, "Si": 22, "Zr": 9}, "density_g_per_cm3": 4.08, "youngs_modulus_gpa": 73.74, "mean_coordination": 5.225, "mean_bond_length_angstrom": 2.218, "formation_energy_ev_per_atom": -2.386, "bulk_modulus_gpa": 64.583, "shear_modulus_gpa": 28.151, "failures": [], "structure_from_the_learned_potential": {"cubic_cell_side_angstrom": 11.345, "positions_angstrom": {"Ba": [[0.11, 9.324, 1.141], [0.967, 0.764, 4.408], [7.206, 7.988, 2.106], [0.205, 6.962, 4.752], [9.756, 1.653, 0.693], [4.85, 3.382, 7.774], [8.859, 6.922, 7.6], [7.082, 4.099, 0.125], [3.364, 10.993, 7.808]], "N": [[2.102, 2.465, 2.411], [1.797, 9.387, 9.01], [6.25, 7.547, 8.674], [5.677, 10.764, 1.602], [8.971, 1.021, 8.031], [8.361, 2.132, 5.412], [2.321, 5.042, 8.03], [2.083, 7.818, 0.317], [3.387, 7.589, 7.673], [0.381, 6.352, 2.101], [4.475, 8.081, 1.836], [7.333, 0.198, 3.579], [10.004, 4.269, 1.904], [2.731, 5.394, 2.026], [1.073, 5.635, 10.787], [5.779, 9.088, 6.846], [9.086, 11.12, 5.458], [4.889, 6.035, 6.458], [10.308, 4.768, 9.428], [4.54, 3.449, 0.614], [11.278, 2.684, 8.059], [11.168, 7.506, 9.08], [10.506, 11.11, 9.5], [9.79, 6.773, 0.102]], "O": [[0.636, 3.948, 4.386], [8.146, 9.672, 8.5], [5.034, 9.612, 4.207], [5.688, 5.066, 9.463], [8.681, 4.016, 7.278], [3.908, 9.759, 0.116], [7.99, 0.035, 10.507], [6.712, 0.298, 6.635], [6.617, 6.724, 11.341], [5.161, 1.609, 10.032], [8.192, 8.728, 4.944], [3.014, 2.902, 9.622], [2.735, 10.494, 5.408], [2.611, 2.448, 6.316], [0.871, 2.757, 0.079], [5.877, 6.661, 4.022], [2.785, 8.111, 4.186], [9.104, 4.637, 4.654], [4.486, 4.648, 4.113], [0.665, 0.408, 1.294], [2.364, 5.741, 5.523], [10.615, 9.413, 3.864], [6.723, 4.377, 5.645], [3.077, 10.305, 2.75], [9.916, 1.349, 3.196], [5.73, 10.228, 9.393], [6.982, 1.49, 1.081], [10.376, 8.822, 6.45], [9.107, 6.401, 2.79], [10.936, 5.025, 6.772], [5.128, 1.739, 3.067], [7.293, 4.343, 2.667], [0.334, 0.098, 7.184], [4.217, 7.185, 10.39], [3.041, 1.15, 0.175]], "Si": [[10.241, 4.081, 7.907], [5.069, 7.572, 7.321], [3.722, 8.113, 0.292], [9.65, 9.527, 5.14], [1.685, 1.605, 0.992], [8.731, 0.939, 4.155], [8.828, 11.072, 9.171], [5.756, 6.566, 10.015], [3.938, 2.384, 10.859], [6.514, 9.241, 8.403], [10.764, 1.022, 8.154], [10.779, 6.233, 10.193], [8.24, 3.76, 5.706], [4.303, 9.847, 1.755], [3.393, 9.638, 4.264], [10.162, 6.016, 1.523], [5.625, 5.407, 5.02], [8.241, 0.851, 6.54], [6.279, 0.814, 2.422], [1.666, 6.295, 0.96], [3.149, 6.08, 6.923], [8.764, 4.748, 3.042]], "Zr": [[2.004, 7.42, 9.367], [0.785, 4.12, 2.492], [6.699, 10.125, 5.199], [3.826, 6.646, 3.287], [1.421, 3.934, 6.303], [6.04, 0.098, 11.005], [4.006, 3.314, 2.495], [1.237, 3.911, 9.65], [0.015, 9.519, 8.314]]}}, "structure_relaxed_by_dft": {"cubic_cell_side_angstrom": 11.327, "positions_angstrom": {"Ba": [[0.098, 9.342, 1.066], [0.965, 0.747, 4.417], [7.212, 8.032, 2.072], [0.23, 6.968, 4.714], [9.721, 1.625, 0.719], [4.834, 3.348, 7.741], [8.819, 6.921, 7.488], [7.108, 4.087, 0.106], [3.392, 10.968, 7.792]], "N": [[2.12, 2.447, 2.444], [1.796, 9.362, 8.954], [6.255, 7.52, 8.665], [5.669, 10.745, 1.614], [8.92, 1.006, 8.08], [8.35, 2.114, 5.434], [2.276, 5.069, 8.021], [2.084, 7.808, 0.27], [3.402, 7.588, 7.653], [0.377, 6.364, 2.089], [4.46, 8.07, 1.805], [7.367, 0.182, 3.548], [9.979, 4.295, 1.885], [2.721, 5.391, 1.999], [1.025, 5.645, 10.759], [5.812, 9.043, 6.815], [9.08, 11.1, 5.472], [4.893, 6.017, 6.438], [10.196, 4.799, 9.453], [4.582, 3.423, 0.634], [11.224, 2.686, 8.141], [11.119, 7.51, 9.041], [10.498, 11.088, 9.537], [9.768, 6.84, 0.122]], "O": [[0.646, 4.006, 4.354], [8.165, 9.628, 8.483], [5.03, 9.598, 4.191], [5.676, 5.033, 9.432], [8.635, 3.996, 7.289], [3.923, 9.759, 0.084], [7.984, 11.222, 10.572], [6.69, 0.275, 6.636], [6.596, 6.683, 0.009], [5.152, 1.608, 9.981], [8.204, 8.698, 4.93], [3.004, 2.941, 9.633], [2.727, 10.458, 5.404], [2.558, 2.445, 6.332], [0.869, 2.788, 0.14], [5.889, 6.661, 4.006], [2.788, 8.086, 4.153], [9.099, 4.622, 4.652], [4.487, 4.638, 4.098], [0.666, 0.417, 1.299], [2.372, 5.732, 5.515], [10.601, 9.437, 3.813], [6.719, 4.366, 5.626], [3.062, 10.288, 2.732], [9.926, 1.39, 3.224], [5.737, 10.213, 9.346], [6.959, 1.481, 1.059], [10.404, 8.795, 6.394], [9.07, 6.408, 2.802], [10.891, 4.995, 6.796], [5.144, 1.723, 3.101], [7.278, 4.306, 2.675], [0.284, 0.121, 7.184], [4.215, 7.165, 10.345], [3.042, 1.156, 0.171]], "Si": [[10.179, 4.074, 7.954], [5.079, 7.545, 7.302], [3.72, 8.105, 0.257], [9.651, 9.521, 5.111], [1.701, 1.608, 1.018], [8.735, 0.943, 4.17], [8.819, 11.015, 9.21], [5.752, 6.535, 9.99], [3.952, 2.394, 10.84], [6.529, 9.21, 8.377], [10.722, 1.021, 8.201], [10.721, 6.258, 10.177], [8.23, 3.742, 5.705], [4.295, 9.837, 1.74], [3.388, 9.617, 4.247], [10.132, 6.044, 1.528], [5.626, 5.4, 5.0], [8.221, 0.835, 6.567], [6.289, 0.806, 2.422], [1.651, 6.304, 0.939], [3.154, 6.077, 6.92], [8.747, 4.745, 3.039]], "Zr": [[1.993, 7.388, 9.322], [0.789, 4.111, 2.448], [6.706, 10.103, 5.184], [3.837, 6.624, 3.255], [1.386, 3.957, 6.288], [6.004, 0.079, 10.983], [4.027, 3.286, 2.505], [1.213, 3.901, 9.66], [0.007, 9.5, 8.285]]}}, "run_times": ["melt and quench on the learned potential PET-MAD-S 1.6 (with VASP's single points, to correct its pressure), 6 runs (99 to 102 atoms): 7,110 to 8,377 s each on 4 vCPUs (AMD EPYC).", "r²SCAN+rVV10 relaxation in VASP, 6 runs (99 to 102 atoms): 477 to 1,434 s each on 16 vCPUs (AMD EPYC, Intel Xeon).", "r²SCAN response to a field in VASP, 4 runs (99 to 102 atoms): 833 to 2,548 s each on 16 vCPUs (AMD EPYC, Intel Xeon).", "r²SCAN+rVV10 force constants in VASP, 4 runs (99 to 102 atoms): 375 to 660 s each on 16 vCPUs (AMD EPYC, Intel Xeon).", "r²SCAN+rVV10 elastic constants in VASP, 6 runs (99 to 102 atoms): 794 to 1,324 s each on 16 vCPUs (AMD EPYC, Intel Xeon).", "HSE06 levels in VASP, 4 runs (99 to 102 atoms): 221 to 475 s each on 16 vCPUs (AMD EPYC, Intel Xeon).", "r²SCAN optical spectrum in VASP, 4 runs (99 to 102 atoms): 635 to 1,166 s each on 16 vCPUs (AMD EPYC)."]}